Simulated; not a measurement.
{"formula": "FeCu3", "space_group": "R-3m", "property": "Bader charges", "method": {"name": "r²SCAN, with Bader's analysis of the density", "program": "our DFT code", "known_error": "In our tests on over 100 crystals, our DFT code's and VASP's mean charges of an element differed by 0.01 e in the median, and by about 0.3 e at most, in perchlorates, where our DFT code's match a calculation with all the electrons."}, "notes": ["Sites are numbered by element in the order of the structure's list, and are given only where an element's atoms differ by 0.05 e or more.", "A Bader charge is not an oxidation state: in a salt it's usually smaller, and in an alloy it also counts how the atoms share the space.", "Our own script averages the atoms' charges, and gives any maximum of the density on a bond between two like atoms of a non-metal or metalloid to those atoms.", "Electrons between the atoms, as in an electride, count as an atom's unless the density has a maximum there.", "The remaining notes are on the crystal's structure and ground state.", "r²SCAN puts the magnetic metals Cr, Fe and Co too low in energy beside many of their compounds, so one that has been made can seem unstable, most of all where that element is among its competing phases.", "r²SCAN can give a metal moments that are too large, or that the real one lacks, and can choose the wrong order."], "structure": {"cell": {"a": 2.531, "c": 25.144}, "sites": [["Fe", "3a", 0, 0, 0], ["Cu", "3b", 0, 0, 0.5], ["Cu", "6c", 0, 0, 0.249]], "relaxed_in": "r²SCAN", "starting_structure": "a calculated one from the Alexandria database"}, "values": {"mean_charges_e": {"Fe": 0.17, "Cu": -0.06}, "charges_of_unlike_sites_e": {"Cu1": -0.01, "Cu2": -0.08}, "mean_basin_volumes_Å3": {"Fe": 11.6, "Cu": 11.6}}, "ground_state": {"method": "r²SCAN", "program": "our DFT code", "energy_above_hull_meV_per_atom": 87, "magnetic_order": "ferromagnetic"}, "run_times": {"this_property": ["Our DFT code, r²SCAN single point with Bader charges (4 atoms, 5,400 k-points, spin-polarised): 43 s on 16 vCPUs (Intel Xeon)."]}}